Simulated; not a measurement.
{"formula": "Zn2MnV3O8", "space_group": "C2/m", "property": "magnetic ground state among collinear orders", "method": {"name": "r²SCAN+U (U = 1.7 eV on Mn and 1 eV on V)", "program": "dft", "known_error": "On oxides and halides with a U in our tests, it told rightly whether a magnet has a net moment or is an antiferromagnet in 158 of 184, missed measured ordered moments by 0.3 μB on average, and gave an order to 10 of 11 that really have none. Its competing phases and elements may have used one too. Put on one zero, their energies agreed within 0.13 meV per atom in nine of ten, but about one magnetic run in fifty ended in another state."}, "notes": ["The moments are spins alone, and a site's is that within a sphere whose radius is about 0.4 of its atom's shortest bond.", "A label such as V1 counts that element's sites, in the structure's order.", "In our tests on oxides, the gap in r²SCAN with a U missed measured ones by 0.5 eV on average, and was about as often too wide as too narrow."], "caution": "Some of these results are doubtful; see the notes after them.", "structure": {"cell": {"a": 10.347, "b": 5.896, "c": 5.89, "beta": 123.73}, "sites": [["Zn", "4i", 0.3786, 0, 0.123], ["Mn", "2a", 0, 0, 0], ["V", "2c", 0, 0, 0.5], ["V", "4f", 0.25, 0.25, 0.5], ["O", "4i", 0.2329, 0, 0.7216], ["O", "4i", 0.2565, 0, 0.284], ["O", "8j", 0.013, 0.2276, 0.253]], "relaxed_in": "r²SCAN+U (U = 1.7 eV on Mn and 1 eV on V)", "starting_structure": "a guess, made by putting other elements into another crystal's structure, and relaxing or resizing it with learned potentials"}, "values": {"magnetic_order": "ferrimagnetic", "kind_of_order_is_decided_in_this_method": true, "net_moment_μB_per_formula_unit": 6.0, "magnetisation_T": 0.47, "site_moments_μB": {"Mn": 3.44, "V1": -1.49, "V2": 1.49}, "list_of_orders": [{"order": "the ground state's order (spins opposed in none of the V2–V2 pairs at 2.95 Å, all of the Mn–V1 pairs at 2.96 Å, all of the V1–V2 pairs at 2.99 Å and none of the V2–V2 pairs at 5.20 Å)", "energy_meV_per_magnetic_atom": -23}, {"order": "spins opposed in all of the V2–V2 pairs at 2.95 Å, all of the Mn–V1 pairs at 2.96 Å, half of the V1–V2 pairs at 2.99 Å and all of the V2–V2 pairs at 5.20 Å", "energy_meV_per_magnetic_atom": -17.1}, {"order": "spins opposed in none of the V2–V2 pairs at 2.95 Å, all of the Mn–V1 pairs at 2.96 Å, half of the V1–V2 pairs at 2.99 Å and all of the V2–V2 pairs at 5.20 Å", "energy_meV_per_magnetic_atom": -14.7}, {"order": "Mn opposed to V (spins opposed in none of the V2–V2 pairs at 2.95 Å, all of the Mn–V1 pairs at 2.96 Å, none of the V1–V2 pairs at 2.99 Å and none of the V2–V2 pairs at 5.20 Å)", "energy_meV_per_magnetic_atom": -6.5}, {"order": "parallel spins", "energy_meV_per_magnetic_atom": 0}]}, "ground_state": {"method": "r²SCAN+U", "program": "dft", "energy_above_hull_meV_per_atom": 11}, "notes_on_the_results": {"notes": ["By their coarse meshes of k-points, the list's energies can be several meV off.", "Spins are opposed in all of the Mn–V1 pairs at 2.95 Å and in none of the V2–V2 pairs at 2.95 Å.", "This is the lowest state found from 14 collinear starts. The list's distances and energies, per Mn or V atom, are from rougher runs with fewer k-points, on the structure relaxed from parallel spins. With the two compared states relaxed and with the full k-points, this state lies 26 meV per Mn or V atom below parallel spins. The list leaves out further states, from −12.8 up.", "The electrons with a U may settle in several states, and this is the lowest that a search found in this cell. A run that starts from free atoms' orbitals, with high parallel spins, ends instead in another insulating state. That lies 3 meV per atom above the lowest state that a search of the orbitals finds, with both on a starting guess that a learned potential had relaxed and DFT hadn't."]}}